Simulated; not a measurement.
{"formula": "ZnBeS2", "space_group": "R3m", "property": "band gap", "method": {"name": "HSE06, without phonons or spin–orbit coupling, but for the values that name the coupling", "program": "dft", "known_error": "In our tests on 150 semiconductors to which it gave 1 to 4 eV, HSE06 missed the measured gap by 0.3 eV on average, and was up to about 1 eV too narrow in ionic ones."}, "notes": ["Coordinates of k are in the reciprocal axes of the conventional cell."], "structure": {"cell": {"a": 3.629, "c": 17.867}, "sites": [["Zn", "3a", 0, 0, 0], ["Be", "3a", 0, 0, 0.4994], ["S", "3a", 0, 0, 0.1297], ["S", "3a", 0, 0, 0.6162]], "relaxed_in": "r²SCAN", "starting_structure": "a calculated one from the Materials Project"}, "values": {"band_gap_eV": 3.89, "gap_type": "indirect", "valence_top_at": "Γ", "conduction_bottom_at": "zone-boundary point k = (0, 0.5, 1)", "least_direct_gap_eV": 4.49, "least_direct_gap_at": "Γ", "band_gap_with_spin_orbit_eV": 3.86}, "ground_state": {"method": "r²SCAN", "program": "dft", "energy_above_hull_meV_per_atom": 51, "band_gap_eV": 3.3, "magnetic_order": "none"}, "notes_on_the_results": {"notes": ["The gap with spin–orbit coupling is HSE06's, less the 0.03 eV that the coupling takes from the gap in r²SCAN on this structure."]}, "run_times": {"this_property": ["HSE06 single point with band energies (4 atoms, 108 k-points, bands at 1 k-point): 5 s on 16 vCPUs (AMD EPYC).", "r²SCAN+SOC single point with band energies (4 atoms, 196 k-points, with a search for the band edges over many further k-points): 21 s on 4 vCPUs (AMD EPYC).", "Together these used 2.7 vCPU-minutes.", "Of these, the runs added for a study of the band edges with spin–orbit coupling (methods run: r²SCAN+SOC) used 84 vCPU-seconds.", "A calculation may also rest on runs that weren't added for it."]}}